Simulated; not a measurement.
{"formula": "BaRu4P12", "space_group": "Im-3", "property": "electron–phonon coupling and superconductivity", "method": {"name": "Harmonic phonons and their coupling to the electrons by linear response in r²SCAN, without spin–orbit coupling, and then the isotropic Eliashberg equations, with an assumed μ* of 0.13, the conventional value (arXiv:cond-mat/9604124), which we take at the phonons' root mean square energy", "program": "dft", "known_error": "In our tests on 39 superconductors it gave 0.3 to 5.5 times the measured transition temperature, and typically 1.3 times, on 20 its λ was typically 1.5 times the value inferred from experiment, and a few metals that hardly superconduct, or don't, got transitions of up to 12 K."}, "notes": ["The mesh of phonons stands for a supercell 14 Å wide. The electrons' smearing of 0.4 eV, with which the phonons were calculated, can hide a weak charge-density wave. For the sums over the Fermi surface, the phonons and their coupling were interpolated onto a much denser mesh.", "A transition temperature of zero means that none was found down to 0.1 K."], "caution": "Some of these results are doubtful; see the notes after them.", "values": {"electron_phonon_coupling_lambda": 0.23, "lambda_by_the_element_that_moves": {"Ba": 0.01, "Ru": 0.06, "P": 0.16}, "three_lowest_branches_share_of_lambda_percent": 7, "most_strongly_coupled_share_of_the_zone_that_gives_half_of_lambda_percent": 28, "superconducting_temperature_K": 0.0, "superconducting_temperature_at_other_mu_star_K": {"0.10": 0, "0.16": 0}, "superconducting_temperature_anisotropic_K": 0.0, "sommerfeld_coefficient_with_phonon_enhancement_mJ_per_K2_per_mol_of_formula_units": 9.5, "states_of_both_spins_at_fermi_level_per_eV_per_atom": 0.19, "plasma_energy_eV": 1.7, "root_mean_square_fermi_speed_1e6_m_per_s": 0.31, "coupling_weighted_logarithmic_mean_phonon_energy_meV": 28, "coupling_weighted_root_mean_square_phonon_energy_meV": 33, "lambda_times_mean_square_phonon_energy_meV2": 260, "phonon_energy_below_which_half_of_lambda_lies_meV": 36, "highest_phonon_energy_meV": 56}, "structure": {"cell": {"a": 8.126}, "sites": [["Ba", "2a", 0, 0, 0], ["Ru", "8c", 0.25, 0.25, 0.25], ["P", "24g", 0, 0.1446, 0.3609]], "relaxed_in": "r²SCAN", "starting_structure": "a guess, made by putting other elements into another crystal's structure, and relaxing or resizing it with learned potentials"}, "ground_state": {"method": "r²SCAN", "program": "dft", "energy_above_hull_meV_per_atom": 32, "magnetic_order": "none"}, "notes_on_the_results": {"notes": ["The density of states is averaged over much less than 0.1 eV, and a mean over that range differs from it.", "With an eighth of the points on the mesh for the Fermi surface, λ comes out within 1%. The density of states on the mesh for the Fermi surface is 9% below the converged one, so λ is probably about as much too low. The figure that is given for the states at the Fermi level is the converged one, and not the mesh's. There were 2 runs, in which the phonons' mesh, the k-points and the Fermi surface's mesh stood for supercells of the following widths. At 14, 28 and 84 Å, the Fermi surface wasn't well resolved, and λ was 0.23. The run at 14, 28 and 113 Å gave this result. The phonons' own mesh wasn't refined."]}, "run_times": {"this_property": ["r²SCAN single point, 2 runs (17 atoms): 5 s (32 k-points) and 15 s (7×7×7 k-mesh) on 4 vCPUs (Intel Xeon).", "r²SCAN relaxation (17 atoms, 6×6×6 k-mesh, 2 steps): 8 s on 16 vCPUs (Intel Xeon).", "r²SCAN DFPT electron–phonon coupling with its ground state, Boltzmann resistivity and Eliashberg equations, 2 runs (17 atoms, 4×4×4 k-mesh, 2×2×2 q-mesh): 17 min (16×16×16 fine k- and q-mesh) and 17 min (12×12×12 fine k- and q-mesh) on 60 vCPUs (Intel Xeon).", "Together these used 33 vCPU-hours."]}}